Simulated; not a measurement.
{"formula": "Ti2SnO6", "space_group": "P-31m", "property": "point defect", "of": {"defect": "Cl on O's site"}, "method": {"name": "HSE06 supercell at one k-point, with the atoms held where r²SCAN left them after a search in PBEsol, and corrected for its size", "program": "VASP 6.6.1, with our DFT code for the band gap and the permittivities, and pydefect 0.10.1 for the correction", "known_error": "Twenty donors' levels were 0.13 eV from measured ones on average, but the eight deeper than 0.1 eV were 0.3 off and the worst 1.2."}, "notes": ["Charges from +1 to −1 were calculated, in a supercell of 72 atoms whose images lie 10.0 Å apart. There, at one mean-value k-point, away from Γ, VASP relaxed ten defect structures with PBEsol, and then, with r²SCAN, the best at each charge that the defect held. A relaxation stops, often at its first step in the second functional, once it is predicted to gain under 4 meV more in the first or 8 meV in the second, and that gain is counted. One that runs out of steps may have up to 50 meV left. The size correction (after Kumagai and Oba) uses a static permittivity of 18 to 58 by axis.", "Only the nearest neighbours are listed, so longer bonds may be left out.", "A shallow level's depth isn't the hybrid's own, since the model takes its mass and permittivity from the study in r²SCAN. In such a compound of Ti, HSE06's gap may be too wide as well as too narrow, and the levels' depths err with it.", "The remaining notes are on the crystal's structure and ground state.", "The gap in r²SCAN is typically 20 to 30% too narrow, by our tests."], "caution": "Some of these results are doubtful; see the notes after them.", "values": {"host_band_gap_eV": 3.47, "stable_charges": [1, 0], "transition_levels": [{"charges": "+1/0", "above_valence_band_eV": 3.47, "below_conduction_band_eV": 0.0, "kind": "shallow donor"}]}, "structure": {"cell": {"a": 5.012, "c": 4.449}, "sites": [["Ti", "2c", "1/3", "2/3", 0], ["Sn", "1b", 0, 0, 0.5], ["O", "6k", 0.3435, 0, 0.2356]], "relaxed_in": "r²SCAN", "starting_structure": "a calculated one from the Alexandria database"}, "ground_state": {"method": "r²SCAN", "program": "our DFT code", "energy_above_hull_meV_per_atom": 45, "magnetic_order": "none"}, "notes_on_the_results": {"notes": ["VASP then ran HSE06 on two of the defect's structures and on the perfect cell, with the atoms held. Those are the states that were stable in r²SCAN or might become so, and the hybrid hasn't tested any other charge. The valence-band top is the perfect cell's highest level, moved by r²SCAN's step from its k-point to the true top, and the gap of 3.5 eV is HSE06's by our DFT code. These values leave out spin–orbit coupling, which hardly changes the ground state's gap.", "As the Fermi level rises through the gap, the defect's charge goes from +1 to 0. (+1/0) is shallow: no deeper state of its electron was found, and a hydrogen-like model with a calculated band mass of 0.87 free-electron masses binds it by under 0.01 eV. No negative state was found to be stable in the gap.", "Counting from the valence-band top, the study from r²SCAN's energies, in the same gap, has (+1/0) shallow, under 0.01 eV from the conduction-band bottom by a hydrogen-like model.", "At a charge of +1, it has 1 Sn at 2.34 Å, 2 Ti at 2.35 Å and 6 O at 2.63 to 2.84 Å, where O had 2 Ti at 1.95 Å, 1 Sn at 2.09 Å and 6 O at 2.62 to 2.91 Å, and lies 0.3 Å off the site.", "In HSE06 some of the charge is in a band at a charge of 0, so that state is left out.", "At a charge of +1, HSE06 leaves a force of 0.7 eV/Å, net of any in the perfect cell, on an atom, so that state might gain up to some tenths of an eV by relaxing.", "At a charge of −1 the extra electrons spread widely from each of the search's usual starting structures that settled in PBEsol, whose conduction band lies too low. So four distorted starting structures were relaxed again at a k-point where that band lies 0.12 eV higher. None gave a settled structure with those electrons localised in the gap. A DX centre isn't ruled out.", "These further numbers aren't settled. A state at a charge of 0 isn't counted, since some of the charge is in a band. If it is counted, then by HSE06's own states, at +1 and 0, (+1/0) lies 0.14 eV inside the conduction band. The energy of so spread an electron depends on the cell. At its one k-point, the perfect crystal's lowest empty level lies 0.37 eV above the conduction-band bottom, and the electron gains up to 0.17 eV by exchange with itself."]}, "run_times": {"this_property": ["Our DFT code, r²SCAN single point (9 atoms, 5×5×5 k-mesh): 5 s on 4 vCPUs (Intel Xeon 6975P-C).", "Our DFT code, HSE06 single point with band energies (9 atoms, 5×5×5 k-mesh, bands at 5 k-points): 22 s on 16 vCPUs (AMD EPYC).", "Our DFT code, r²SCAN single point with band energies (9 atoms, 252 k-points, bands at 4 k-points): 5 s on 4 vCPUs (Intel Xeon 6975P-C).", "Our DFT code, r²SCAN DFPT Γ-point phonons, permittivity and Born charges with their ground state (9 atoms, 150 k-points, further k-points of its own for the field's response): 42 s on 4 vCPUs (Intel Xeon 6975P-C).", "pydefect, finite-size charge corrections, 11 runs: 2 to 3 s each on 4 vCPUs, summing to 29 s.", "Its runs, timed or not, include those on the perfect crystal, and the semilocal search for the defect's structures."]}}